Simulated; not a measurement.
{"formula": "NiRhSe6", "space_group": "P-1", "property": "effective masses", "method": {"name": "r²SCAN without spin–orbit coupling or phonons, as the bare bands' conductivity masses, averaged over each edge's carriers at 300 K", "program": "The DFT code and BoltzTraP2 26.3.1", "known_error": "We have no test on magnets, whose masses depend strongly on the functional."}, "notes": ["A carrier's mass is the harmonic mean over directions.", "The distance to the next band is the least at one k-point, among the states within 0.1 eV of the edge.", "The moments are held in their order, which a real crystal may have lost at 300 K. Another order, even of nearly the same energy, can halve or double a heavy mass.", "The remaining notes are on the crystal's structure and ground state.", "r²SCAN can choose the wrong magnetic order, or give one to a crystal that really has none."], "caution": "Some of these results are doubtful; see the notes after them.", "structure": {"cell": {"a": 5.79, "b": 5.815, "c": 5.981, "alpha": 100.57, "beta": 110.82, "gamma": 91.37}, "sites": [["Ni", "1a", 0, 0, 0], ["Rh", "1e", 0.5, 0.5, 0], ["Se", "2i", 0.0643, 0.3411, 0.8799], ["Se", "2i", 0.3215, 0.8622, 0.8794], ["Se", "2i", 0.4433, 0.3425, 0.5658]], "relaxed_in": "r²SCAN", "starting_structure": "a calculated one from the Alexandria database"}, "values": {"electron_mass_mₑ": 2.0, "electron_masses_by_direction_mₑ": {"at 11° from c": 1.2, "at 21° from b": 2.5, "at 21° from the normal to the bc plane": 3.5}, "electron_density_of_states_mass_mₑ": 2.9, "effective_density_of_conduction_states_at_300_K_per_cm3": 1.2e+20, "distance_to_the_next_conduction_band_of_its_spin_eV": 0.4, "hole_mass_mₑ": 2.8, "hole_masses_by_direction_mₑ": {"at 4° from the normal to the bc plane": 1.6, "at 20° from [011]": 3.0, "at 19° from b": 7.8}, "hole_density_of_states_mass_mₑ": 4.0, "effective_density_of_valence_states_at_300_K_per_cm3": 2e+20, "distance_to_the_next_valence_band_of_its_spin_eV": 0.19}, "ground_state": {"method": "r²SCAN", "program": "dft", "energy_above_hull_meV_per_atom": 83, "magnetic_order": "antiferromagnetic"}, "notes_on_the_results": {"notes": ["The gap of these bands, 0.31 eV, is well under HSE06's, 1.12, so their edges may be other states than the real ones, or have other shapes.", "The magnetic cell is twice as large as the crystal's primitive cell. That folds the bands, so the next band can be the same one, brought from another wavevector.", "The remaining notes are on the crystal's structure and ground state.", "In r²SCAN, a gap as narrow as this crystal's is often half the real one, or less."]}, "run_times": {"this_property": ["r²SCAN single point with band energies, 6 runs (16 atoms, 270 k-points, spin-polarised): from 47 s (bands at 2 k-points) to 2.3 min (bands at 277 k-points) on 16 vCPUs (AMD EPYC), summing to 8.9 min.", "BoltzTraP2, band interpolation and Boltzmann transport (16 atoms, 14 bands, 587 irreducible k-points): 9 s on 4 vCPUs (AMD EPYC).", "Together these used 2.4 vCPU-hours."]}}